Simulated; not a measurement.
{"formula": "KBeAs", "space_group": "P-6m2", "property": "band gap", "method": {"name": "HSE06, without phonons or spin–orbit coupling, but for the values that name the coupling", "program": "dft", "known_error": "In our tests on 150 semiconductors to which it gave 1 to 4 eV, HSE06 missed the measured gap by 0.3 eV on average, and was up to about 1 eV too narrow in ionic ones."}, "notes": ["In our tests on 16 gaps under 4 eV, HSE06 with the coupling was 0.2 eV narrower than measured on average, and it can be 1 eV narrower in an ionic crystal."], "caution": "The crystal's structure or ground state is in some doubt; see the notes after the results.", "values": {"band_gap_eV": 1.69, "gap_type": "indirect", "valence_top_at": "A", "conduction_bottom_at": "L", "least_direct_gap_eV": 1.81, "least_direct_gap_at": "Γ", "band_gap_with_spin_orbit_eV": 1.61}, "structure": {"cell": {"a": 3.873, "c": 5.231}, "sites": [["K", "1a", 0, 0, 0], ["Be", "1d", "1/3", "2/3", 0.5], ["As", "1f", "2/3", "1/3", 0.5]], "relaxed_in": "r²SCAN", "starting_structure": "a calculated one, made by putting other elements into a structure from the Materials Project or the Crystallography Open Database and relaxing it with the learned potential PET-OMat"}, "ground_state": {"method": "r²SCAN", "program": "dft", "energy_above_hull_meV_per_atom": 26, "band_gap_eV": 1.3, "magnetic_order": "none"}, "notes_on_the_results": {"notes": ["The gap with spin–orbit coupling is HSE06's, less the 0.08 eV that the coupling takes from the gap in r²SCAN on this structure.", "The remaining notes are on the crystal's structure and ground state.", "The crystal lies 26 meV per atom above another structure of this formula, one from OQMD in space group Pnma."]}, "run_times": {"this_property": ["HSE06 single point with band energies (3 atoms, 245 k-points, bands at 3 k-points): 10 s on 16 vCPUs (Intel Xeon).", "r²SCAN+SOC single point with band energies (3 atoms, 180 k-points, with a search for the band edges over many further k-points): 6 s on 4 vCPUs (AMD EPYC).", "Together these used 3.1 vCPU-minutes.", "Of these, the runs added for a study of the band edges with spin–orbit coupling (methods run: r²SCAN+SOC) used 24 vCPU-seconds.", "A calculation may also rest on runs that weren't added for it."]}}